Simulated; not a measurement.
{"title": "Sn (second layer) + Ge (top layer) → Sn (top layer) + Ge (second layer), on Si(001)-2×1, with its top layer of Ge", "sort": "direct exchange between the top two layers", "process": "epitaxy on Si from the vapour, or its doping, pretreatment or contamination", "equation": "Sn (second layer) + Ge (top layer) → Sn (top layer) + Ge (second layer)", "surface": "Si(001)-2×1, with its top layer of Ge: rows of dimers, eight to a cell. It is clean.", "series": [{"series": "direct exchange between the top two layers, as the dopant changes (crystal: Si; face: (001)-2×1; cover: none; top layers: with its top layer of Ge)", "what_changes": "the dopant", "here": "Sn"}, {"series": "direct exchange between the top two layers, as the top layers change (dopant: Sn; crystal: Si; face: (001)-2×1; cover: none)", "what_changes": "the top layers", "here": "with its top layer of Ge"}], "method": {"slab": "The slab has 7 atomic layers, and was built at the bulk's r²SCAN+rVV10 lattice constants. Its lowest two layers are held, as is the underside's ending of H. The top's reconstruction and cover were chosen, and weren't tested against others. For this record DFT relaxed all but the 64 held atoms of the slab's 144 (SnGe₁₆Si₉₅H₃₂), in a periodic cell of 15.37 by 15.37 Å at 90° (2.36 nm²) that is 22.5 Å high.", "dft": "Plane-wave PAW DFT in our DFT code, with a cutoff of 510 eV (around which the plane waves fade out), the single k-point (0.25, 0.25), Gaussian smearing of 0.02 eV and a dipole correction. Structures were converged on r²SCAN+rVV10's own forces, to 0.03 eV/Å unless a doubt says otherwise, by our optimiser, in which a learned potential only chooses the next point. Each energy is then a single point with a search for lower electronic states, magnetic ones included. The values in HSE06-D3(BJ), rev-vdW-DF2 and RPBE are such single points on r²SCAN+rVV10's structures, and not those methods' own minima or saddles. RPBE has no dispersion term, so can put a state that dispersion binds, as it does a large adsorbed molecule, far too high. The values on a finer k-mesh are single points on the same structures. VASP 6.6.1 repeated r²SCAN+rVV10's single points, with its own PAW datasets and a cutoff of 600 eV.", "search": "Paths were searched with the potential PET-MAD (PET-MAD-S 1.6, learned from r²SCAN without spin), with D3(BJ) added. It relaxed 32 chains of images to 2 given ends, and found 32 paths, repeats included. 6 of the lowest paths were then tried in DFT. The record gives one that runs downhill from the gas if there is one, and otherwise the lowest, preferring those without side reactions. Each saddle has a negative curvature in DFT, and was followed down on both sides. A lower path, or another reaction altogether, may exist.", "zero_point_terms": "They are harmonic, from the vibrations of 7 atoms at and around the reacting bonds, with all the others held. Each is for r²SCAN+rVV10's own states, and needn't suit a method whose value is between others.", "warnings": "The optimiser's points go through the program's interface for dynamics, which can warn of a trajectory's energy whenever the search jumps to an unrelated structure. A real change of electronic state at a given structure shows against its single point, and is then listed as a doubt."}, "known_errors": ["This sort of step hasn't been checked against measurements. Where 17 of our saddles' energies from the gas were set against experiments, mostly for small molecules on silicon and metals, r²SCAN+rVV10 was off by 0.38 eV on average (70% of their mean size), and too low in 16. On the same structures the error was 0.30 eV (55%) in rev-vdW-DF2, 0.28 eV (51%) in RPBE.", "In 94 random steps of this kind, a second search with two to four times the tries found a path more than 0.1 eV lower, or one with no barrier, in 6, where barriers averaged 1.0 eV. Six slower ones hadn't ended, and neither search can find a mechanism that wasn't among its routes.", "On our structures, mostly of non-metals, VASP's single points repeated 133 of r²SCAN+rVV10's barriers to 0.008 eV on average (1% of their mean size), and 159 reaction energies to 0.012 eV (1%). A finer k-mesh moved such values by under 0.01 eV on average (under 1%), and by 0.17 eV at most.", "Energies are electronic ones, extrapolated to no smearing, with no zero-point, thermal or entropy terms and no spin–orbit coupling. They hold for this slab and coverage, and the slab's size wasn't varied for this case."], "doubts": ["Some of these results are doubtful; see the notes after them."], "reacting_bonds": {"site_and_mechanism": "the two bonded atoms swap places directly, with no adatom or vacancy to help"}, "outcome": "6 saddles were found on the path.", "values": [{"quantity": "barrier", "definition": "The energy of saddle 3 less that of the surface before the step. It's the path's largest rise from a minimum to a later saddle. In rev-vdW-DF2 and RPBE, another of the path's saddles or minima gives a larger value, which is the one given.", "eV": {"r²SCAN+rVV10": 1.2, "HSE06-D3(BJ)": 1.28, "rev-vdW-DF2": 0.99, "RPBE": 1.08, "r²SCAN+rVV10 on a finer k-mesh": 1.19, "r²SCAN+rVV10 in VASP": 1.19}, "agreement": "The slab's 3 methods with dispersion span 0.29 eV, or 24% of r²SCAN+rVV10's value.", "zero_point_term_to_add_eV": {"r²SCAN+rVV10": -0.03}}, {"quantity": "reverse barrier", "definition": "The energy of saddle 3 less that of the path's end. It's the largest such rise on the way back from the path's end. In rev-vdW-DF2 and RPBE, another of the path's saddles or minima gives a larger value, which is the one given.", "eV": {"r²SCAN+rVV10": 1.47, "HSE06-D3(BJ)": 1.51, "rev-vdW-DF2": 1.23, "RPBE": 1.34, "r²SCAN+rVV10 on a finer k-mesh": 1.46, "r²SCAN+rVV10 in VASP": 1.47}, "agreement": "The slab's 3 methods with dispersion span 0.28 eV, or 19% of r²SCAN+rVV10's value.", "zero_point_term_to_add_eV": {"r²SCAN+rVV10": -0.03}}, {"quantity": "reaction energy", "definition": "The energy of the path's end less that of the surface before the step. It's negative where the step releases energy. The product is the minimum in which this path ends, and may not be the lowest.", "eV": {"r²SCAN+rVV10": -0.27, "HSE06-D3(BJ)": -0.23, "rev-vdW-DF2": -0.24, "RPBE": -0.26, "r²SCAN+rVV10 on a finer k-mesh": -0.27, "r²SCAN+rVV10 in VASP": -0.28}, "agreement": "The slab's 3 methods with dispersion agree on the sign, and span 0.04 eV, or 15% of r²SCAN+rVV10's value. RPBE, without dispersion, has the same sign as r²SCAN+rVV10.", "zero_point_term_to_add_eV": {"r²SCAN+rVV10": 0.0}}, {"quantity": "reaction energy to the lowest product found", "definition": "The same equation's energy, to the lowest product of a separate search over sites and conformers, which was built by rule and relaxed by DFT. No path to that product was calculated. This case's series take this value. In it Sn23 is bonded to Si19, Ge7 and Ge8; Ge7 is bonded to Ge11, Si38, Si39 and Sn23.", "eV": {"r²SCAN+rVV10": -0.39, "HSE06-D3(BJ)": -0.36, "rev-vdW-DF2": -0.37, "RPBE": -0.38, "r²SCAN+rVV10 on a finer k-mesh": -0.38, "r²SCAN+rVV10 in VASP": -0.4}, "agreement": "The slab's 3 methods with dispersion agree on the sign, and span 0.03 eV, or 8% of r²SCAN+rVV10's value. RPBE, without dispersion, has the same sign as r²SCAN+rVV10."}], "rate_constants": {"about": "log₁₀ of rates in s⁻¹ over one saddle at one site, by harmonic transition-state theory. Each takes its method's energies, and r²SCAN+rVV10's quantum vibrations of the atoms that the zero-point terms cover, with those under 50 cm⁻¹ raised to that. The spread is that of the methods with dispersion. It isn't the whole error, since tunnelling, other paths, anharmonic motion and the other atoms' entropy are left out. None is given where a barrier is too low for the theory, or from a molecule that the method binds by under 3kT. They haven't been checked against measurements, and aren't rates of growth or etching.", "tables": [{"of": "From the surface before the step over saddle 3. In rev-vdW-DF2 and RPBE another saddle or minimum gives a larger rise, so there the step is probably slower.", "rates": [{"celsius": 400, "log10_per_second": {"r²SCAN+rVV10": 4.4, "HSE06-D3(BJ)": 3.8, "rev-vdW-DF2": 6.6, "RPBE": 6.2}, "spread_in_decades": 2.8}, {"celsius": 600, "log10_per_second": {"r²SCAN+rVV10": 6.4, "HSE06-D3(BJ)": 6.0, "rev-vdW-DF2": 8.2, "RPBE": 7.8}, "spread_in_decades": 2.2}, {"celsius": 800, "log10_per_second": {"r²SCAN+rVV10": 7.7, "HSE06-D3(BJ)": 7.4, "rev-vdW-DF2": 9.1, "RPBE": 8.8}, "spread_in_decades": 1.7}, {"celsius": 1000, "log10_per_second": {"r²SCAN+rVV10": 8.6, "HSE06-D3(BJ)": 8.3, "rev-vdW-DF2": 9.8, "RPBE": 9.6}, "spread_in_decades": 1.5}]}, {"of": "Backwards from the path's end over saddle 3. In rev-vdW-DF2 and RPBE another saddle or minimum gives a larger rise, so there the step is probably slower.", "rates": [{"celsius": 400, "log10_per_second": {"r²SCAN+rVV10": 2.4, "HSE06-D3(BJ)": 2.2, "rev-vdW-DF2": 4.9, "RPBE": 4.3}, "spread_in_decades": 2.7}, {"celsius": 600, "log10_per_second": {"r²SCAN+rVV10": 4.9, "HSE06-D3(BJ)": 4.7, "rev-vdW-DF2": 6.9, "RPBE": 6.4}, "spread_in_decades": 2.2}, {"celsius": 800, "log10_per_second": {"r²SCAN+rVV10": 6.5, "HSE06-D3(BJ)": 6.4, "rev-vdW-DF2": 8.1, "RPBE": 7.7}, "spread_in_decades": 1.7}, {"celsius": 1000, "log10_per_second": {"r²SCAN+rVV10": 7.6, "HSE06-D3(BJ)": 7.5, "rev-vdW-DF2": 8.9, "RPBE": 8.6}, "spread_in_decades": 1.4}]}]}, "notes": ["HSE06-D3(BJ)'s values are less sure, since the program warned of saddle 5 (dispersion reference change).", "In rev-vdW-DF2 the atoms' moments differ much from r²SCAN+rVV10's in saddle 2."], "states": {"about": "All of these are r²SCAN+rVV10's, unless a key names another method. An atom's number is its place in the cell, and a bonded neighbour is any atom within about 1.3 times the sum of the covalent radii, which at a saddle can be a mere contact. Energies count from the surface before the step, with any arriving gas far away. An imaginary wavenumber is from DFT's curvature along a direction that the optimiser's model gave, so its size is a lower limit. Bader's charges are left out where their basins were doubtful, and on a slab with covalent bonds between like atoms, where their signs can mislead. Löwdin's are on another scale, and are too positive by the electrons that their orbitals miss, as their mean shows. Atoms' moments are Hirshfeld's. A slab's gap and edges are those of the whole thin slab at its k-points, surface states and underside included, so they aren't the material's own. Those points omit Γ, so they can overstate even the slab's gap, and serve only to compare states. The dipole is the whole cell's, and is positive where its positive end is on top.", "in_order": [{"state": "the surface before the step", "is": "a minimum", "energy_eV": 0.0, "bonded_neighbours_Å": {"Ge11": "Si27 2.37, Ge12 2.50, Sn23 2.57", "Sn23": "Ge11 2.57, Ge7 2.65, Si38 2.57, Si39 2.66"}, "loewdin_charges_e": {"Ge11": 0.13, "Sn23": 0.21, "mean of all atoms": 0.04}, "gap_eV": {"r²SCAN+rVV10": 0.81, "HSE06-D3(BJ)": 1.21}, "band_edges_from_the_vacuum_eV": {"r²SCAN+rVV10": {"highest_filled": -5.24, "lowest_empty": -4.44}, "HSE06-D3(BJ)": {"highest_filled": -5.39, "lowest_empty": -4.18}}, "dipole_e_Å": -0.06}, {"state": "the path's start", "is": "a minimum", "energy_eV": 0.0}, {"state": "saddle 1", "is": "a saddle", "energy_eV": 0.59, "imaginary_wavenumber_per_cm": 131, "bonded_neighbours_Å": {"Ge11": "Si27 2.36, Ge12 2.50, Sn23 2.56", "Sn23": "Ge11 2.56, Ge7 2.57, Si38 2.56, Si39 2.66"}, "loewdin_charges_e": {"Ge11": 0.14, "Sn23": 0.18, "mean of all atoms": 0.04}, "moments_muB": {"cell": 0.0, "Ge7": 0.34, "Ge8": -0.31}, "gap_eV": {"r²SCAN+rVV10": 0.46, "HSE06-D3(BJ)": 0.73}, "dipole_e_Å": -0.07}, {"state": "intermediate 1", "is": "a minimum", "energy_eV": 0.43}, {"state": "saddle 2", "is": "a saddle", "energy_eV": 1.12, "imaginary_wavenumber_per_cm": 80, "bonded_neighbours_Å": {"Ge11": "Si27 2.38, Ge12 2.49, Sn23 2.65", "Sn23": "Ge7 2.62, Ge11 2.65, Si38 2.70"}, "loewdin_charges_e": {"Ge11": 0.12, "Sn23": 0.14, "mean of all atoms": 0.04}, "moments_muB": {"cell": 0.0, "Ge8": -0.36, "Sn23": 0.22}, "gap_eV": {"r²SCAN+rVV10": 0.31, "HSE06-D3(BJ)": 0.54}, "dipole_e_Å": -0.04, "other_bonds_since_the_reactants": "Ge7–Si39 formed, and Sn23–Si39 parted"}, {"state": "intermediate 2", "is": "a minimum", "energy_eV": 0.9, "other_bonds_since_the_reactants": "Ge7–Si39 formed, and Sn23–Si39 parted"}, {"state": "saddle 3", "is": "a saddle", "energy_eV": 1.2, "imaginary_wavenumber_per_cm": 40, "bonded_neighbours_Å": {"Ge11": "Si27 2.51, Si39 2.52, Si38 2.68, Sn23 2.63, Ge12 2.94", "Sn23": "Ge11 2.63, Ge7 2.71, Si38 3.13"}, "loewdin_charges_e": {"Ge11": -0.09, "Sn23": 0.27, "mean of all atoms": 0.04}, "gap_eV": {"r²SCAN+rVV10": 0.67, "HSE06-D3(BJ)": 0.96}, "dipole_e_Å": 0.06, "other_bonds_since_the_reactants": "Ge11–Si38 and Ge11–Si39 formed, and Sn23–Si38 and Sn23–Si39 parted"}, {"state": "intermediate 3", "is": "a minimum", "energy_eV": 0.87, "other_bonds_since_the_reactants": "Ge11–Si38, Ge11–Si39 and Ge12–Sn23 formed, and Ge11–Ge12, Sn23–Si38 and Sn23–Si39 parted"}, {"state": "saddle 4", "is": "a saddle", "energy_eV": 0.92, "imaginary_wavenumber_per_cm": 59, "bonded_neighbours_Å": {"Ge11": "Si39 2.46, Si38 2.47, Si27 2.57, Sn23 2.70", "Sn23": "Ge11 2.70, Ge7 2.74, Ge12 2.94"}, "loewdin_charges_e": {"Ge11": -0.1, "Sn23": 0.24, "mean of all atoms": 0.04}, "moments_muB": {"cell": 0.0, "Ge12": 0.28, "Ge8": -0.2}, "gap_eV": {"r²SCAN+rVV10": 0.43, "HSE06-D3(BJ)": 0.62}, "dipole_e_Å": 0.07, "other_bonds_since_the_reactants": "Ge11–Si38, Ge11–Si39 and Ge12–Sn23 formed, and Ge11–Ge12, Sn23–Si38 and Sn23–Si39 parted"}, {"state": "intermediate 4", "is": "a minimum", "energy_eV": 0.91, "other_bonds_since_the_reactants": "Ge11–Si38, Ge11–Si39 and Ge12–Sn23 formed, and Ge11–Ge12, Sn23–Si38 and Sn23–Si39 parted"}, {"state": "saddle 5", "is": "a saddle", "energy_eV": 0.96, "imaginary_wavenumber_per_cm": 43, "bonded_neighbours_Å": {"Ge11": "Si39 2.40, Si38 2.42, Si27 2.78, Sn23 2.69, Ge7 2.98", "Sn23": "Ge11 2.69, Ge12 2.82, Ge7 3.00"}, "loewdin_charges_e": {"Ge11": -0.08, "Sn23": 0.29, "mean of all atoms": 0.04}, "moments_muB": {"cell": 0.0, "Ge12": 0.43, "Ge8": -0.28}, "gap_eV": {"r²SCAN+rVV10": 0.4, "HSE06-D3(BJ)": 0.61}, "dipole_e_Å": 0.04, "other_bonds_since_the_reactants": "Ge7–Ge11, Ge11–Si38, Ge11–Si39 and Ge12–Sn23 formed, and Ge11–Ge12, Sn23–Si38 and Sn23–Si39 parted"}, {"state": "intermediate 5", "is": "a minimum", "energy_eV": 0.01, "other_bonds_since_the_reactants": "Ge7–Ge11, Ge11–Si38, Ge11–Si39, Ge12–Sn23 and Sn23–Si27 formed, and Ge7–Sn23, Ge11–Ge12, Ge11–Si27, Sn23–Si38 and Sn23–Si39 parted"}, {"state": "saddle 6", "is": "a saddle", "energy_eV": 0.23, "imaginary_wavenumber_per_cm": 107, "bonded_neighbours_Å": {"Ge11": "Si39 2.40, Si38 2.41, Ge7 2.49, Sn23 2.65", "Sn23": "Si27 2.61, Ge11 2.65, Ge12 2.66"}, "loewdin_charges_e": {"Ge11": -0.08, "Sn23": 0.17, "mean of all atoms": 0.04}, "moments_muB": {"cell": 0.0, "Ge12": -0.4, "Sn23": 0.36}, "gap_eV": {"r²SCAN+rVV10": 0.39, "HSE06-D3(BJ)": 0.63}, "dipole_e_Å": -0.04, "other_bonds_since_the_reactants": "Ge7–Ge11, Ge11–Si38, Ge11–Si39, Ge12–Sn23 and Sn23–Si27 formed, and Ge7–Sn23, Ge11–Ge12, Ge11–Si27, Sn23–Si38 and Sn23–Si39 parted"}, {"state": "the path's end", "is": "a minimum", "energy_eV": -0.27, "bonded_neighbours_Å": {"Ge11": "Si38 2.40, Si39 2.44, Ge7 2.49, Sn23 2.59", "Sn23": "Si27 2.55, Ge11 2.59, Ge12 2.70"}, "loewdin_charges_e": {"Ge11": -0.11, "Sn23": 0.43, "mean of all atoms": 0.04}, "gap_eV": {"r²SCAN+rVV10": 0.77, "HSE06-D3(BJ)": 1.17}, "dipole_e_Å": -0.02, "other_bonds_since_the_reactants": "Ge7–Ge11, Ge11–Si38, Ge11–Si39, Ge12–Sn23 and Sn23–Si27 formed, and Ge7–Sn23, Ge11–Ge12, Ge11–Si27, Sn23–Si38 and Sn23–Si39 parted"}]}, "structures": {"about": "Positions in Å of the reacting groups and the atoms that hold them, with the vacuum along +z. The slab is periodic in its plane, so two bonded atoms may be printed a cell apart. The minima and saddles are r²SCAN+rVV10's.", "the path's start": "Ge7 8.34 3.52 15.64; Ge11 8.72 7.75 14.74; Ge12 11.12 7.75 15.42; Sn23 7.63 5.52 14.05; Si27 7.80 9.71 13.78; Si38 5.62 5.75 12.46; Si39 9.64 5.79 12.34", "saddle 1": "Ge7 8.78 3.65 14.96; Ge11 8.81 7.86 14.79; Ge12 11.22 7.74 15.45; Sn23 7.60 5.74 14.03; Si27 7.81 9.75 13.79; Si38 5.59 5.77 12.45; Si39 9.66 5.80 12.34", "saddle 2": "Ge7 8.58 4.17 14.41; Ge11 8.68 7.75 14.70; Ge12 11.07 7.77 15.38; Sn23 6.76 5.96 15.01; Si27 7.82 9.77 13.77; Si38 5.68 5.81 12.55; Si39 9.69 5.62 12.45", "saddle 3": "Ge7 8.54 3.90 14.79; Ge11 7.86 6.93 13.93; Ge12 10.51 7.59 14.98; Sn23 6.47 5.45 15.60; Si27 7.72 9.41 13.62; Si38 5.81 5.85 12.57; Si39 9.63 5.88 12.48", "saddle 4": "Ge7 8.56 3.98 15.08; Ge11 7.75 6.73 13.74; Ge12 10.73 7.50 15.12; Sn23 8.30 6.39 16.35; Si27 7.72 9.30 13.61; Si38 5.78 5.88 12.53; Si39 9.63 5.87 12.40", "saddle 5": "Ge7 8.37 4.08 15.34; Ge11 7.78 6.46 13.64; Ge12 11.02 7.59 15.26; Sn23 8.44 6.94 16.20; Si27 7.74 9.24 13.69; Si38 5.74 5.84 12.50; Si39 9.68 5.86 12.30", "saddle 6": "Ge7 8.17 3.73 15.48; Ge11 7.74 5.56 13.84; Ge12 10.67 7.69 14.92; Sn23 8.04 7.71 15.36; Si27 7.76 9.79 13.82; Si38 5.74 5.75 12.51; Si39 9.59 5.76 12.32", "the path's end": "Ge7 8.23 3.73 15.46; Ge11 7.71 5.54 13.83; Ge12 11.31 7.69 15.48; Sn23 8.69 7.70 14.85; Si27 7.75 9.82 13.79; Si38 5.72 5.76 12.50; Si39 9.61 5.77 12.32"}, "notes_on_the_results": {"doubts": ["In at least one state a bare dimer is flat, with opposed spins, where the clean face's are buckled. "]}, "run_times": ["r²SCAN+rVV10 relaxation in our DFT code, with the learned potential PET-MAD choosing the steps, 6 runs (144 atoms): 71 to 84 s each on 16 vCPUs (AMD EPYC).", "r²SCAN+rVV10 single point in our DFT code, with a search for lower electronic states, 28 runs (144 atoms): 86 to 488 s each on 16 vCPUs (AMD EPYC, Intel Xeon).", "search for the step's paths with the learned potential PET-MAD and D3(BJ) (144 atoms): 6,077 s on 16 vCPUs (AMD EPYC).", "r²SCAN+rVV10 search for saddles and their ends in our DFT code, with the learned potential PET-MAD choosing the steps, 2 runs (144 atoms): 5,662 to 16,928 s each on 16 vCPUs (AMD EPYC).", "rev-vdW-DF2 single point in our DFT code, with a search for lower electronic states, 2 runs (144 atoms): 105 to 110 s each on 16 vCPUs (AMD EPYC).", "RPBE single point in our DFT code, with a search for lower electronic states, 2 runs (144 atoms): 78 to 101 s each on 16 vCPUs (AMD EPYC).", "HSE06-D3(BJ) single point in our DFT code, with a search for lower electronic states, 2 runs (144 atoms): 19 to 24 s each on one H200.", "r²SCAN+rVV10 single point in our DFT code, with a search for lower electronic states, 2 runs (144 atoms): 336 to 356 s each on 32 vCPUs (AMD EPYC, Intel Xeon).", "rev-vdW-DF2 single points on 7 structures in our DFT code, with a search for lower electronic states (144 atoms): 1,706 s on 16 vCPUs (AMD EPYC).", "RPBE single points on 7 structures in our DFT code, with a search for lower electronic states (144 atoms): 1,091 s on 16 vCPUs (Intel Xeon).", "HSE06-D3(BJ) single points on 7 structures in our DFT code, with a search for lower electronic states (144 atoms): 163 s on one H200.", "r²SCAN+rVV10 single points on 7 structures in our DFT code, with a search for lower electronic states (144 atoms): 4,116 s on 60 vCPUs (Intel Xeon).", "r²SCAN+rVV10 force constants by finite differences in our DFT code, 8 runs (144 atoms): 595 to 3,972 s each on 16 vCPUs (AMD EPYC)."]}